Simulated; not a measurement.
{"formula": "SrPdSb", "space_group": "P-6m2", "property": "Mössbauer parameters", "of": {"nucleus": "121Sb"}, "method": {"name": "r²SCAN+rVV10", "program": "dft", "known_error": "In our tests its isomer shifts missed 16 measured ones by 0.5 mm/s on average, and its quadrupole couplings missed 83 measured ones of various elements, three of them Sb's, by 10% in the median."}, "notes": ["The parameters are for atoms at rest. Velocities are for the γ ray of 37.13 keV. The coupling is eQVzz, for the ground level's tabulated quadrupole moment Q of −543 mb (Stone, IAEA, INDC(NDS)-0833, 2021).", "The isomer shift is against InSb, from the density at the nucleus by a straight line that is fitted to the measured shifts of 16 sites. In our tests that line put InSb itself at +0.47 mm/s, and not at zero. How well it ranks similar crystals hasn't been tested.", "Spin–orbit coupling is left out, which can move the gradients at and beside Sb. In our tests it moved some heavy elements' by next to nothing, and Bi's in Bi₂Se₃ by over half."], "caution": "Some of these results are doubtful; see the notes after them.", "values": {"sites": {"Sb": {"isomer_shift_mm_per_s": 1.43, "quadrupole_coupling_mm_per_s": 1.87, "Vzz_1e21_V_per_m2": -4.28, "asymmetry": 0, "Vzz_axis": "along c"}}}, "structure": {"cell": {"a": 4.535, "c": 4.508}, "sites": [["Sr", "1a", 0, 0, 0], ["Pd", "1d", "1/3", "2/3", 0.5], ["Sb", "1f", "2/3", "1/3", 0.5]], "relaxed_in": "r²SCAN+rVV10", "starting_structure": "a calculated one, made by putting other elements into a structure from the Materials Project or the Crystallography Open Database and relaxing it with the learned potential PET-OMat"}, "ground_state": {"method": "r²SCAN+rVV10", "program": "dft", "energy_above_hull_meV_per_atom": 0, "magnetic_order": "none"}, "notes_on_the_results": {"notes": ["At Sb, a coarser mesh of k-points changes the quadrupole coupling by 0.17 mm/s.", "By Löwdin's projections, Sb's valence shell holds 1.47 s and 3.73 p electrons, of which the p orbital along the axis of Vzz holds 1.33 electrons, and the two across it 1.20 each on average. These counts move charge from anions to cations, so they compare only between sites with like neighbours, and to about 0.03 electron. In our tests an imbalance of under 0.2 electron followed the gradient poorly. In a few test crystals an s electron was worth about −19 mm/s of shift, and a p electron +1."]}, "run_times": {"this_property": ["r²SCAN+rVV10 single point with electric field gradients (3 atoms, 25×25×25 k-mesh): 22 s on 16 vCPUs (AMD EPYC).", "r²SCAN+rVV10 single point with electric field gradients (3 atoms, 18×18×18 k-mesh): 27 s on 4 vCPUs (AMD EPYC).", "r²SCAN+rVV10 single point (3 atoms, 15×15×15 k-mesh): 20 s on 4 vCPUs (AMD EPYC).", "Together these used 9.0 vCPU-minutes."]}}